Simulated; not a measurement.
{"fragment": "ring-C6", "formula": "C6", "abbreviations": {"ring-C6": "a ring of bare carbon atoms, C6"}, "face": "TaSi₂(10-12)", "about": "Part of a survey of atoms and small clusters of C, B, Si and P, some with N or O, which a precursor or co-reactant might leave in the thermal atomic layer deposition of TaSi2 on itself. The slab was cut from the crystal at rev-vdW-DF2's lattice (a = 4.800, c = 6.586 Å), and is 7.6 Å thick, with its lowest 52% of atoms held and Si outermost. In rev-vdW-DF2 it had the lowest surface energy of 24 endings of 6 low-index faces that aren't polar, each in its smallest cell, at chemical potentials midway between those of the film's equilibria with its two neighbouring solids. In rev-vdW-DF2's tests of this slab with Cl, CO and an adatom, a finer k-mesh than the energies' moved an energy of adsorption by up to 0.009 eV (0.6%), a wider cell (where the site was the same) by 0.01 eV (0.7%), and more held layers by 0.06 eV (3.8%), where the percentages are of those energies' mean size.", "method": "Plane-wave PAW DFT. rev-vdW-DF2 made the structures and vibrations, from starts that learned potentials proposed, and r²SCAN+rVV10, optB88-vdW and RPBE are single points on those structures. optB88-vdW is close kin to rev-vdW-DF2, so their agreement shows little, and RPBE has no dispersion, so it binds large fragments too weakly. A star marks what is adsorbed. Each fragment is alone in its cell on a clean face, where a film that grows is crowded and rough. Energies are electronic, with no zero-point energy unless they say so. The slab is Ta27Si60, with its lowest 45 atoms held, in a cell of 1.53 nm² by 22.5 Å, with a dipole correction. Its k-mesh is 2×2 shifted for structures and 3×3 shifted for energies, which are extrapolated from a Gaussian smearing of 0.2 eV. Each energy had a search for lower electronic states. rev-vdW-DF2's also tested for a magnet, and the other methods have spin only where it found one. Free molecules and solids were relaxed in rev-vdW-DF2 too, in cells and meshes of their own, and each method has one cutoff for them and the slab. Atoms count as bonded within 1.22 times the sum of their covalent radii plus 0.1 Å, and hollows of different stacking aren't told apart. Wavenumbers are with the slab held still, so by the reduced mass the stretch of a bond to one of its atoms is too low, by up to about half where that atom is much the lighter.", "search": "The learned potential PET-MAD relaxed 112 starts, which were made by docking it at random sites. It then tried 96 changes to the lowest. Another learned potential relaxed 144 more starts. DFT relaxed 5 of the proposed structures.", "known_errors": ["Against 9 binding energies of H, O and small molecules on Ru, Rh and Ir, derived from measurements, the mean absolute error was 0.33 eV (29% of the mean size) in rev-vdW-DF2, 0.49 (43%) in r²SCAN+rVV10, 0.33 (29%) in optB88-vdW and 0.29 (25%) in RPBE. In rev-vdW-DF2, all of them were too strong. RPBE's error is mostly that of NH₃ and two alkanes, which it binds too weakly or not at all. In rev-vdW-DF2, 7 differences between them of over 0.2 eV (0.61 on average) were 25% off, and 100% had the right sign. So rev-vdW-DF2 missed our pass mark (0.2 eV and 25%, with differences under 50% off and 85% right in sign). Trends between faces are barely tested. No measured case had a halogen, a precursor or a large ligand, or was on Mo or a compound.", "No measured case had B, Si, P, a bare cluster or a C–C scission, and the error in an energy of formation grows with each atom.", "A random 75 early fragments were searched again, about three times as hard and from another seed. In rev-vdW-DF2 that found a state over 0.1 eV lower (3% of a mean formation energy) in 6 of them, by at most 0.8 eV. The larger ones among them had had about 50 to 65 starts on PET-MAD, where later ones have 112."], "first_starts_that_became_something_else_on_PET-MAD": {"[C]1[C][C]2[C][C]2[C]1*": 8, "chain-C6*": 1, "cyclo[C(C)CCCC]*": 1}, "formation_energy_eV": {"reaction": "6 CH4(g) → ring-C6* + 12 H2(g)", "rev-vdW-DF2": 9.8, "r²SCAN+rVV10": 11.08, "optB88-vdW": 9.84, "RPBE": 11.76, "range": "1.96 eV, 18% of their mean size (1.28 eV without RPBE)", "signs": "agree"}, "formation_energy_per_atom_eV": {"rev-vdW-DF2": 1.63, "r²SCAN+rVV10": 1.85, "optB88-vdW": 1.64, "RPBE": 1.96}, "in_rev-vdW-DF2": {"bonded": "C to 2 Ta; C to 1 Si and 1 Ta (×4); C to 1 Si and 2 Ta", "bonds_to_the_slab_Å": {"C1–Ta(s)": [2.27, 2.29], "C2–Si(s)": [1.9], "C2–Ta(s)": [2.53], "C3–Si(s)": [2.0], "C3–Ta(s)": [2.62], "C4–Ta(s)": [2.26, 2.38], "C4–Si(s)": [2.37], "C5–Si(s)": [1.87], "C5–Ta(s)": [2.28], "C6–Si(s)": [1.92], "C6–Ta(s)": [2.25]}, "own_bonds_Å": {"C1–C2": 1.46, "C2–C3": 1.44, "C3–C4": 1.42, "C4–C5": 1.45, "C1–C6": 1.48, "C5–C6": 1.46}, "bader_charge_e": -3.93, "bader_charges_e": {"C1": -0.48, "C2": -0.75, "C3": -0.59, "C4": -0.51, "C5": -0.82, "C6": -0.77}, "work_function_eV": {"clean": 4.94, "with_it": 4.82}, "d_band_centre_of_the_bonded_atoms_when_clean_eV": 0.6, "largest_move_of_a_slab_atom_Å": 1.18, "wavenumbers_cm-1": "237 303 354 390 418 468 550 573 647 685 720 924 952 1021 1031 1130 1163 1250", "poses_and_their_eV_above_it_on_the_structures_mesh": [["C to 2 Ta; C to 1 Si and 1 Ta (×4); C to 1 Si and 2 Ta", 0.0], ["C to 2 Ta; C to 1 Si and 1 Ta (×4); C to 1 Si and 2 Ta", 0.29], ["C to 1 Si and 1 Ta (×5); C to 1 Ta", 0.56], ["C to 1 Ta (×2); C to 1 Si (×2); C to 1 Si and 1 Ta (×2)", 0.6]], "structure_Å": "C1 0.00 0.00 0.30; C2 -0.36 -1.40 0.48; C3 0.59 -2.44 0.71; C4 1.97 -2.10 0.79; C5 2.33 -0.70 0.91; C6 1.38 0.38 0.67; Ta(s) -1.43 0.41 -1.44; Ta(s) 1.47 -0.87 -1.19; Si(s) -2.03 -2.14 -0.08; Si(s) 0.28 -4.33 0.12; Ta(s) 2.87 -3.55 -0.70; Si(s) 4.00 -1.07 0.15; Si(s) 2.24 1.80 -0.30"}, "notes_on_the_results": {"doubts": ["It moves an atom of the slab by 1.18 Å, so it doesn't simply lie on the face as that was cut."]}, "run_times": ["a search for a fragment's poses with the learned potential PET-MAD (93 atoms): 705 s on 16 vCPUs (Intel Xeon).", "relaxations with a learned potential, and not DFT (93 atoms): 23 s on one shared H100.", "rev-vdW-DF2 relaxation of a slab, 6 runs (87 to 93 atoms): 36 to 208 s each on 16 vCPUs (AMD EPYC, Intel Xeon).", "rev-vdW-DF2 single point on a slab, with a search for lower electronic states, 3 runs (87 to 93 atoms): 24 to 279 s each on 16 vCPUs (AMD EPYC).", "r²SCAN+rVV10 single point on a slab, with a search for lower electronic states, 2 runs (87 to 93 atoms): 109 to 330 s each on 16 vCPUs (AMD EPYC, Intel Xeon).", "optB88-vdW single point on a slab, with a search for lower electronic states, 2 runs (87 to 93 atoms): 45 to 77 s each on 16 vCPUs (AMD EPYC).", "RPBE single point on a slab, with a search for lower electronic states, 2 runs (87 to 93 atoms): 39 to 123 s each on 16 vCPUs (AMD EPYC).", "rev-vdW-DF2 force constants of an adsorbate by finite differences in the DFT code (93 atoms): 587 s on 16 vCPUs (AMD EPYC)."]}